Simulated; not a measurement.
{"formula": "Ba2Pt3Ga", "space_group": "Pmm2", "property": "electric field gradients and quadrupole couplings", "method": {"name": "r²SCAN", "program": "dft", "known_error": "These runs use's own PAW data, which differ from the ground state's."}, "notes": ["The gradients are for atoms at rest. Vzz is the tensor's principal value of largest size. A coupling is the size of eQVzz/h, for the isotope's tabulated quadrupole moment Q (Stone, IAEA, INDC(NDS)-0833, 2021). A site's number counts its element's sites in the structure's order.", "Spin–orbit coupling is left out, which can move the gradients at and beside Pt. In our tests it moved some heavy elements' by next to nothing, and Bi's in Bi₂Se₃ by over half."], "caution": "Some of these results are doubtful; see the notes after them.", "structure": {"cell": {"a": 4.29, "b": 4.61, "c": 7.945}, "sites": [["Ba", "1a", 0, 0, 0], ["Ba", "1c", 0.5, 0, 0.4615], ["Pt", "1b", 0, 0.5, 0.3243], ["Pt", "1b", 0, 0.5, 0.6532], ["Pt", "1d", 0.5, 0.5, 0.1193], ["Ga", "1d", 0.5, 0.5, 0.8123]], "relaxed_in": "r²SCAN", "starting_structure": "a calculated one from the Alexandria database"}, "values": {"sites": {"Ba1": {"Vzz_1e21_V_per_m2": -12.5, "asymmetry": 0.18, "isotope": "137Ba", "quadrupole_coupling_size_MHz": 71.4, "highest_NQR_line_MHz": 35.9}, "Ba2": {"Vzz_1e21_V_per_m2": -9.54, "asymmetry": 0.58, "isotope": "137Ba", "quadrupole_coupling_size_MHz": 54.4, "highest_NQR_line_MHz": 28.7}, "Pt1": {"Vzz_1e21_V_per_m2": 18.6, "asymmetry": 0.6, "Vzz_axis": "along b"}, "Pt2": {"Vzz_1e21_V_per_m2": 19.1, "asymmetry": 0.86, "Vzz_axis": "along b"}, "Pt3": {"Vzz_1e21_V_per_m2": 26.5, "asymmetry": 0.1, "Vzz_axis": "along b"}, "Ga": {"Vzz_1e21_V_per_m2": 14.1, "asymmetry": 0.23, "isotope": "69Ga", "quadrupole_coupling_size_MHz": 58.4, "highest_NQR_line_MHz": 29.5}}}, "ground_state": {"method": "r²SCAN", "program": "dft", "energy_above_hull_meV_per_atom": 75, "magnetic_order": "none"}, "notes_on_the_results": {"notes": ["By Löwdin's projections in the DFT code, Pt1's d orbitals hold 9.14 electrons, and dxy + dx²−y² − (dxz + dyz)/2 − dz² is −0.13, with z along the axis of Vzz; Pt2's d orbitals hold 9.10 electrons, and dxy + dx²−y² − (dxz + dyz)/2 − dz² is −0.16, with z along the axis of Vzz; Pt3's d orbitals hold 9.12 electrons, and dxy + dx²−y² − (dxz + dyz)/2 − dz² is −0.09, with z along the axis of Vzz. These counts move charge from anions to cations, so they compare only between sites with like neighbours, and to about 0.03 electron. A positive imbalance makes Vzz more positive, but uneven p orbitals, which aren't counted, often outweigh it.", "The gradient at Pt1, Pt2 and Pt3 is what is left of large parts that cancel.", "At Ba1, Ba2 and Ga, a coarser mesh of k-points may change the gradient by up to a quarter, or by 0.04 × 10²¹ V/m² where it is small.", "We haven't compared a gradient at Pt1, Pt2 and Pt3 with measurement, so the known error doesn't cover it.", "Where the asymmetry is near 1, Vzz's sign and axis say little."]}, "run_times": {"this_property": ["r²SCAN single point with electric field gradients (6 atoms, 2,548 k-points): 79 s on 4 vCPUs (Intel Xeon).", "r²SCAN single point with electric field gradients on a coarser k-mesh as a check (6 atoms, 1,188 k-points): 46 s on 4 vCPUs (Intel Xeon).", "r²SCAN single point (6 atoms, 576 k-points): 42 s on 4 vCPUs (AMD EPYC).", "Together these used 11 vCPU-minutes."]}}